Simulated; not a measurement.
{"formula": "Pd5AgZn6", "space_group": "Cmmm", "property": "Bader charges", "method": {"name": "r²SCAN, with Bader's analysis of the density", "program": "our DFT code", "known_error": "In our tests on over 100 crystals, our DFT code's and VASP's mean charges of an element differed by 0.01 e in the median, and by about 0.3 e at most, in perchlorates, where our DFT code's match a calculation with all the electrons."}, "notes": ["A Bader charge is not an oxidation state: in a salt it's usually smaller, and in an alloy it also counts how the atoms share the space.", "Our own script averages the atoms' charges, and gives any maximum of the density on a bond between two like atoms of a non-metal or metalloid to those atoms.", "Electrons between the atoms, as in an electride, count as an atom's unless the density has a maximum there."], "caution": "The crystal's structure or ground state is in some doubt; see the notes after the results.", "structure": {"cell": {"a": 4.033, "b": 12.103, "c": 6.973}, "sites": [["Pd", "2a", 0, 0, 0], ["Pd", "4i", 0, 0.334, 0], ["Pd", "4j", 0, 0.3351, 0.5], ["Ag", "2d", 0, 0, 0.5], ["Zn", "4l", 0, 0.5, 0.2417], ["Zn", "8n", 0, 0.1699, 0.2464]], "relaxed_in": "r²SCAN", "starting_structure": "a calculated one from the Alexandria database"}, "values": {"mean_charges_e": {"Pd": -0.48, "Ag": -0.19, "Zn": 0.43}, "mean_basin_volumes_Å3": {"Pd": 16.8, "Ag": 16.4, "Zn": 11.6}}, "ground_state": {"method": "r²SCAN", "program": "our DFT code", "energy_above_hull_meV_per_atom": 17, "magnetic_order": "none"}, "notes_on_the_results": {"notes": ["The remaining notes are on the crystal's structure and ground state.", "The crystal's relaxation moved far from the starting structure."]}, "run_times": {"this_property": ["Our DFT code, r²SCAN single point with Bader charges (12 atoms, 540 k-points): 14 s on 16 vCPUs (AMD EPYC)."]}}